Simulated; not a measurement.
{"formula": "Y2Zr2O7", "space_group": "C2/m", "property": "band gap under pressure", "method": {"name": "r²SCAN, from cells of slightly less and more volume with the shape and atoms relaxed, at 0 K", "program": "dft", "known_error": "In our tests of r²SCAN on nine mostly stiff crystals without moments, the gap's dE/d ln V was on average 1.0 eV from the measured one and its dE/dP 7 meV per GPa, though a soft crystal's error per GPa can be many times that."}, "notes": ["The remaining notes are on the crystal's structure and ground state.", "The gap in r²SCAN is typically 20 to 30% too narrow, by our tests."], "caution": "Some of these results are doubtful; see the notes after them.", "structure": {"cell": {"a": 6.941, "b": 9.44, "c": 5.564, "beta": 99.84}, "sites": [["Y", "4g", 0, 0.3087, 0], ["Zr", "4i", 0.2569, 0, 0.4007], ["O", "2c", 0, 0, 0.5], ["O", "4i", 0.442, 0, 0.7315], ["O", "8j", 0.2328, 0.1742, 0.2009]], "relaxed_in": "r²SCAN", "starting_structure": "a calculated one from the Materials Project"}, "values": {"gap_slope_with_pressure_meV_per_GPa": null, "gap_slope_with_log_volume_eV": null, "least_direct_gap_slope_with_log_volume_eV": null, "hydrostatic_bulk_modulus_GPa": 90.6}, "ground_state": {"method": "r²SCAN", "program": "dft", "energy_above_hull_meV_per_atom": 127, "band_gap_eV": 4.96, "magnetic_order": "none"}, "notes_on_the_results": {"notes": ["With 2% less and more volume (steps of 0.02 in ln V), and the shape and atoms relaxed, the pressure changes by +1.67 and −1.95 GPa, which is a bulk modulus of 90.6 GPa. Each 1% of volume changes a by −0.11%, b by 0.88% and c by 0.33%, and the angles too.", "The r²SCAN gap changes by −14 meV when squeezed and by −16 meV when stretched. Those make no single slope. The squeezed side alone gives a dE/d ln V of 0.72 eV and the stretched side −0.82, and neither counts as a result.", "The least direct gap changes by −55 meV when squeezed and by +22 meV when stretched. Those make no single slope. The squeezed side alone gives a dE/d ln V of 2.76 eV and the stretched side 1.09, and neither counts as a result.", "The remaining notes are on the crystal's structure and ground state.", "Another structure of this formula, one from the Materials Project in space group Fd-3m, lies 73 meV per atom below the crystal."]}, "run_times": {"this_property": ["r²SCAN relaxation in a fixed cell, 9 runs (11 atoms, 240 k-points): from 10 s (2 steps) to 16 s (5 steps) on 16 vCPUs (AMD EPYC), summing to 2.0 min.", "r²SCAN single point with band energies, 3 runs (11 atoms): from 11 s (48 k-points, bands at 48 k-points) to 14 s (60 k-points, bands at 67 k-points) on 4 vCPUs (AMD EPYC), summing to 38 s.", "Together these used 35 vCPU-minutes."]}}